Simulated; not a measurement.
{"formula": "Ti15VO24", "space_group": "P1", "property": "effective masses", "method": {"name": "r²SCAN+U without spin–orbit coupling or phonons, as the bare bands' conductivity masses, averaged over each edge's carriers at 300 K", "program": "The DFT code and BoltzTraP2 26.3.1"}, "notes": ["A carrier's mass is the harmonic mean over directions.", "The distance to the next band is the least at one k-point, among the states within 0.1 eV of the edge.", "The moments are held in their order, which a real crystal may have lost at 300 K. Another order, even of nearly the same energy, can halve or double a heavy mass.", "Values are capped at 50 mₑ. A heavier mass is only rough, and the interpolation's noise can make it far too light.", "The calculated cell is nearly 8 copies of a smaller one. That folds the bands, so the next band can be the same one, brought from another wavevector.", "These masses can depend strongly on the U, and with the same U two codes differed by a quarter in one of our tests. Real carriers in such a crystal may hop as small polarons, which are left out.", "The remaining notes are on the crystal's structure and ground state.", "In our tests on oxides, the gap in r²SCAN with a U missed measured ones by 0.5 eV on average, and was about as often too wide as too narrow.", "r²SCAN+U can choose the wrong magnetic order, or give one to a crystal that really has none."], "caution": "Some of these results are doubtful; see the notes after them.", "structure": {"cell": {"a": 5.546, "b": 9.172, "c": 9.155, "alpha": 68.47, "beta": 85.46, "gamma": 84.95}, "sites": [["Ti", "1a", 0, 0, 0], ["Ti", "1a", -0.0115, 0.2507, 0.2552], ["Ti", "1a", 0.3886, 0.3569, 0.353], ["Ti", "1a", 0.41, 0.857, 0.8533], ["Ti", "1a", 0.3963, 0.1052, 0.1027], ["Ti", "1a", 0.4117, 0.6023, 0.6018], ["Ti", "1a", 0.505, 0.7507, 0.2539], ["Ti", "1a", 0.5043, 0.2507, 0.748], ["Ti", "1a", 0.5021, 0.4987, 0.0011], ["Ti", "1a", 0.4941, 1.004, 0.5054], ["Ti", "1a", 0.9056, 0.6048, 0.1023], ["Ti", "1a", 0.9033, 0.1062, 0.602], ["Ti", "1a", 0.9101, 0.3565, 0.8516], ["Ti", "1a", 0.9032, 0.851, 0.3528], ["Ti", "1a", 1.0051, 0.7539, 0.7536], ["V", "1a", 0.007, 0.5047, 0.5084], ["O", "1a", 0.055, 0.8007, 0.9529], ["O", "1a", 0.0375, 0.2126, 0.0446], ["O", "1a", 0.0411, 0.296, 0.4612], ["O", "1a", 0.0622, 0.7049, 0.563], ["O", "1a", 0.1918, 0.4573, 0.1473], ["O", "1a", 0.2035, 0.9102, 0.1971], ["O", "1a", 0.2091, 0.9555, 0.6471], ["O", "1a", 0.1952, 0.3958, 0.7184], ["O", "1a", 0.3694, 0.649, 0.8092], ["O", "1a", 0.3396, 0.1584, 0.3018], ["O", "1a", 0.3599, 0.0484, 0.8974], ["O", "1a", 0.3614, 0.5541, 0.3956], ["O", "1a", 0.5629, 0.6983, 0.0519], ["O", "1a", 0.5477, 0.8035, 0.4569], ["O", "1a", 0.5455, 0.2074, 0.5563], ["O", "1a", 0.547, 0.2937, 0.9554], ["O", "1a", 0.6958, 0.4548, 0.6609], ["O", "1a", 0.7001, 0.3953, 0.2036], ["O", "1a", 0.7115, 0.9071, 0.7059], ["O", "1a", 0.695, 0.9507, 0.1507], ["O", "1a", 0.8629, 0.542, 0.8997], ["O", "1a", 0.8606, 0.6588, 0.3003], ["O", "1a", 0.8429, 0.0465, 0.4005], ["O", "1a", 0.8637, 0.1522, 0.8073]], "relaxed_in": "r²SCAN+U (U = 1.4 eV on Ti and 1 eV on V)", "starting_structure": "a calculated one from the Materials Project"}, "values": {"electron_mass_mₑ": 18, "electron_masses_by_direction_mₑ": {"at 4° from a": 7.8, "at 4° from [01−1]": 29, "at 6° from [011]": "over 50"}, "electron_density_of_states_mass_mₑ": 9.3, "effective_density_of_conduction_states_at_300_K_per_cm3": 7.1e+20, "distance_to_the_next_conduction_band_of_its_spin_eV": 0.01, "hole_mass_mₑ": 29, "hole_masses_by_direction_mₑ": {"along a": 12, "at 9° from the normal to the ab plane": "over 50", "at 11° from b": "over 50"}, "hole_density_of_states_mass_mₑ": 9.9, "effective_density_of_valence_states_at_300_K_per_cm3": 7.9e+20, "distance_to_the_next_valence_band_of_its_spin_eV": 0.01}, "ground_state": {"method": "r²SCAN+U", "program": "dft", "energy_above_hull_meV_per_atom": 9, "magnetic_order": "antiferromagnetic", "kind_of_order_is_decided_in_this_method": false}, "notes_on_the_results": {"notes": ["Electrons: 7.82 mₑ at 4° from a, 28.7 at 4° from [01−1] and 390 at 6° from [011], with a harmonic mean of 18.2. Their density-of-states mass, with all bands and valleys, is 9.32 mₑ. At the edge's own wavevector, the next band of its spin lies 0.02 eV higher. Among the states within 0.1 eV of the edge, that vertical distance falls to about 0.01 eV.", "Holes: 11.6 mₑ along a, 85 at 9° from the normal to the ab plane and 180 at 11° from b, with a harmonic mean of 28.9. Their density-of-states mass, with all bands and valleys, is 9.95 mₑ. At the edge's own wavevector, the next band of its spin lies 0.05 eV lower. Among the states within 0.1 eV of the edge, that vertical distance falls to about 0.01 eV.", "The gap of these bands, 0.90 eV, is well under HSE06's, 1.64, but HSE06 can overstate the gaps of such compounds, so either may be the nearer.", "The remaining notes are on the crystal's structure and ground state.", "The magnetic order is undecided, since the lowest states are too close to rank with confidence.", "The gap depends on the order: in r²SCAN+U and on the same k-points, another state, with a net moment of 1.0 μB per formula unit, has a gap that is 0.08 eV narrower."], "on_the_method": {"known_error": "We have no test on magnets or on bands as narrow as its electrons' and holes', whose masses depend strongly on the functional and the U, and whose real carriers often hop as small polarons."}}, "run_times": {"this_property": ["r²SCAN+U single point with band energies, 6 runs (80 atoms, 48 k-points, spin-polarised): from 4.3 min (bands at 36 k-points) to 14 min (bands at 160 k-points) on 16 vCPUs (AMD EPYC), summing to 62 min.", "BoltzTraP2, band interpolation and Boltzmann transport (80 atoms, 50 bands, 86 irreducible k-points): 5 s on 4 vCPUs (AMD EPYC).", "Together these used 17 vCPU-hours."]}}